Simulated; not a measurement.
{"formula": "FeInTeO6", "space_group": "P4_2nm", "property": "magnetic ordering temperature, exchange couplings and magnons", "method": {"name": "r²SCAN+U (U = 2.5 eV on Fe) fit to collinear orders' energies, with a classical Monte Carlo", "program": "The DFT code and UppASD 6.0.2", "known_error": "On oxides and fluorides with a U it was mostly too low, and came within a quarter of the measured ordering temperature for 7 of 9 in our first test but only 1 of 11 in a second, where it gave 0.1 to 2 times the measured one, and it was far too high for a ferromagnetic iodide."}, "notes": ["These values belong to the calculated collinear order, which may well not be the real one, and another order would have others.", "The couplings are from the energies of collinear orders, with the relaxed crystal held. 14 runs were made, in cells of up to 36 atoms. The k-meshes have 24 to 75 points.", "The model leaves out anisotropy, which can hold a collinear order against a small gain.", "The Curie–Weiss temperature is much rougher than an ordering temperature, and can have the wrong sign where couplings compete.", "A coupling's neighbours are the number of such pairs that an atom of its first site has, on average.", "With the same couplings, quantum spins S would have mean-field and Curie–Weiss temperatures (S + 1)/S times as large as these classical ones.", "With a U the couplings and magnons may still be too strong. Classical spins order too low, which can hide that in the temperature.", "The values leave out spin–orbit coupling.", "The remaining notes are on the crystal's structure and ground state.", "In our tests on oxides, the gap in r²SCAN with a U missed measured ones by 0.5 eV on average, and was about as often too wide as too narrow.", "r²SCAN+U can choose the wrong magnetic order, or give one to a crystal that really has none."], "caution": "Some of these results are doubtful; see the notes after them.", "values": {"neel_temperature_K": null, "mean_field_temperature_K": null, "curie_weiss_temperature_K": -77, "model_keeps_the_order": false, "magnon_bandwidth_meV": null, "mean_spins_with_what_they_induce_μB": {"Fe": 5.0}, "chief_couplings": [{"pair": "Fe–Fe", "distance_Å": 4.72, "neighbours": 4, "spins": "half opposed", "J_meV": -0.64}, {"pair": "Fe–Fe", "distance_Å": 5.75, "neighbours": 4, "spins": "half opposed", "J_meV": -1.06}, {"pair": "Fe–Fe", "distance_Å": 5.75, "neighbours": 4, "spins": "half opposed", "J_meV": -0.44}, {"pair": "Fe–Fe", "distance_Å": 6.67, "neighbours": 2, "spins": "opposed", "J_meV": -5.61}, {"pair": "Fe–Fe", "distance_Å": 9.38, "neighbours": 2, "spins": "parallel", "J_meV": -0.04}]}, "structure": {"cell": {"a": 4.716, "c": 9.378}, "sites": [["Fe", "2a", 0, 0, 0], ["In", "2a", 0, 0, 0.3302], ["Te", "2a", 0, 0, 0.6645], ["O", "4c", 0.182, 0.182, 0.8249], ["O", "4c", 0.1966, 0.1966, 0.5135], ["O", "4c", 0.2101, 0.2101, 0.1571]], "relaxed_in": "r²SCAN+U (U = 2.5 eV on Fe)", "starting_structure": "a calculated one from the Alexandria database"}, "ground_state": {"method": "r²SCAN+U", "program": "dft", "energy_above_hull_meV_per_atom": 25, "magnetic_order": "antiferromagnetic"}, "notes_on_the_results": {"notes": ["They are fitted to E = −Σ J e·e over pairs of unit vectors, so a positive J favours parallel spins. There are 5 couplings, out to 9.4 Å, which take in those of longer bonds. The fit has no separate term for 3 bonds within that reach, the shortest at 6.67 Å, so their couplings are either missing or taken in by others. The fit misses the energies by 0.02 meV per spin, where those energies span 16 meV per spin.", "All of one atom's couplings add up to: Fe +11.1 meV. In such a sum each counts as positive where it favours this order. In the model, parallel spins lie 15 meV per spin above this order, with the structure held.", "Cooled in UppASD, the model ends in a spiral or canted state, 0.20 meV per spin below this order. That gain is 3.4% of the cooled state's energy. In that state the Fe–Fe pairs at 5.75 Å that are parallel in this order have a mean cosine of −0.13, and the Fe–Fe pairs at 5.75 Å that are opposed in this order have a mean cosine of −0.13.", "In a classical Monte Carlo (UppASD) the cooled state orders at 5.4 K, against 45 K in mean field. Since that state isn't the collinear order that was calculated, neither of its temperatures is given as a value. In one direction its order has next to no stiffness, since its layers or chains are hardly coupled or since couplings cancel, and a lone layer or chain of such spins never quite orders. So the Monte Carlo's figure is only an estimate: the temperature at which the order spreads across the finite sample that was simulated, or across one of its layers. Whether and where the real crystal orders would depend on its anisotropy and on quantum fluctuations, which are left out."]}, "run_times": {"this_property": ["r²SCAN+U single point, 5 runs (36 atoms, spin-polarised): from 13 s (24 k-points) to 24 s (36 k-points) on 16 vCPUs (AMD EPYC), summing to 94 s.", "r²SCAN+U single point, 9 runs (spin-polarised): from 20 s (18 atoms, 75 k-points) to 39 s (36 atoms, 36 k-points) on 4 vCPUs (AMD EPYC), summing to 4.7 min.", "UppASD, classical Heisenberg Monte Carlo temperature scan with the model's ground state (4 spins and 32 couplings per cell, supercells of some thousands of spins): 47 s on 16 vCPUs (Intel Xeon).", "Together these used 56 vCPU-minutes."]}}